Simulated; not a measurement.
{"formula": "Sr3La3ScTe8", "space_group": "R-3m", "property": "orbital make-up of the electronic states", "method": {"name": "r²SCAN+rVV10, with Löwdin's projections of the states", "program": "our DFT code", "known_error": "In our tests on 61 crystals, our DFT code and VASP agreed within 0.05 eV on a centre and 1 point on a share nine times in ten, but another choice of orbitals often changes a share by 10 to 60% of itself, and typically moves a centre by 0.1 eV, or by 0.3 for an early metal's d and 0.7 for a metal's p."}, "notes": ["Our DFT code projects the states on free atoms' orbitals, made orthogonal by Löwdin's method, and our own script averages over energy, so counts and shares are approximate.", "A shell's centre is the mean energy of the middle 80% of its filled states, over all its element's atoms, and its marks are the means around their 10% and 90% points. Its count includes its share of the bonds, so a formally empty shell has one too.", "Energies are from the Fermi level, and states are counted down to −12 eV, or −17 for La 5d, Sc 3d, Te 5s and Te 5p. A shell may have gaps between its marks, so its centre is a mean and needn't be a level. Weight in a distant band can pull a mark far out, and the centre too.", "Densities of states are of both spins, and are converged to about 5%, except beside narrow peaks and in dips. Those at the Fermi level are averaged over about 0.1 eV, so beside a steep edge they take in its tail.", "The rest of the states lies in shells that aren't named, such as most elements' outer s, or in no orbital, as between the atoms. Most metals' empty p shells aren't projected on, so their neighbours' counts and shares take in part of that weight.", "The empty d shell of Sr is projected on for the shares, and not for the counts.", "The d shells of Sr, La and Sc are wide enough to take in part of the neighbours' states, so their weight in the filled states and at the Fermi level can be too high.", "The f shell of La is empty in the free atom, so its count is mixed in from other states, and its weight in the filled states and at the Fermi level depends much on the projection.", "These states are calculated without spin–orbit coupling, which would split Te 5p."], "structure": {"cell": {"a": 9.082, "c": 22.951}, "sites": [["Sr", "9d", 0.5, 0, 0.5], ["La", "9e", 0.5, 0, 0], ["Sc", "3a", 0, 0, 0], ["Te", "6c", 0, 0, 0.2509], ["Te", "18h", 0.157, 0.843, 0.0765]], "relaxed_in": "r²SCAN+rVV10", "starting_structure": "a calculated one from the Alexandria database"}, "values": {"filled_shells": {"La 5d": {"electrons_per_atom": 2.0, "centre_eV": null, "lower_mark_eV": null, "upper_mark_eV": -0.2}, "La 4f": {"electrons_per_atom": 0.2, "centre_eV": -2.8, "lower_mark_eV": -4.4, "upper_mark_eV": -0.7}, "Sc 3d": {"electrons_per_atom": 1.7, "centre_eV": -3.11, "lower_mark_eV": null, "upper_mark_eV": -0.8}, "Te 5s": {"electrons_per_atom": 1.7, "centre_eV": -11.88, "lower_mark_eV": -12.3, "upper_mark_eV": -11.6}, "Te 5p": {"electrons_per_atom": 4.8, "centre_eV": -3.52, "lower_mark_eV": -4.6, "upper_mark_eV": -2.6}}, "states_at_the_fermi_level_per_eV_per_atom": 0.38, "mean_states_per_eV_per_atom_in_ranges_from_the_fermi_level": {"−1.5 to 0 eV": 0.089, "−0.3 to 0 eV": 0.32, "0 to 0.3 eV": 0.55, "0 to 1.5 eV": 2.24}, "shares_at_the_fermi_level_percent": {"La 5d": 51, "Sr 4d": 17, "Sc 3d": 14, "Te 5p": 7, "La 4f": 6, "the rest": 5}, "states_at_the_fermi_level_per_eV_per_atom_of_its_element": {"Sr 4d": 0.32, "La 5d": 0.95, "La 4f": 0.11, "Sc 3d": 0.79, "Te 5s": 0.002, "Te 5p": 0.047}}, "ground_state": {"method": "r²SCAN+rVV10", "program": "our DFT code", "energy_above_hull_meV_per_atom": 57, "magnetic_order": "none"}, "notes_on_the_results": {"notes": ["Part of La 5d lies far down, among the s bands, which pull its lower mark down to −9.3 eV, and can pull its centre too, which comes out at −3.55 eV, so neither is given as a value.", "Part of Sc 3d lies far down, among the s bands, which pull its lower mark down to −6.8 eV, so that isn't given as a value.", "Within 1.5 eV of the Fermi level the density of states, per eV and atom and averaged over about 0.1 eV, is highest (6.85) at +1.25 eV. It stays above half of that from +1.07 to +1.48 eV. Unaveraged, it is under 0.002, as in a gap or a very light band, from about −1.98 to −0.68 eV.", "The remaining notes are on the crystal's structure and ground state.", "The ground state's Fermi level lies about 0.7 eV above a gap of about 1.3 eV, with 2 electrons between them for every 15 atoms."]}, "run_times": {"this_property": ["Our DFT code, r²SCAN+rVV10 single point with density of states, 2 runs (15 atoms, 5×5×5 k-mesh, 9×9×9 k-mesh for the density of states): 2.0 to 2.3 min each on 16 vCPUs (Intel Xeon).", "Of these, the runs added for the analysis of the shells (methods run: r²SCAN+rVV10) used 32 vCPU-minutes.", "Of these, the runs added for the analysis of the Fermi level (methods run: r²SCAN+rVV10) used 37 vCPU-minutes.", "A calculation may also rest on runs that weren't added for it."]}}